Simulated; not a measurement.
{"material": "ZrPt₃ on AlGaN₂(000-1)", "family": "contacts to nitride semiconductors", "design": {"semiconductor": "AlGaN2", "face": "(000-1)", "contact": "ZrPt3"}, "name": "ZrPt₃ on AlGaN₂(000-1)", "semiconductor": "AlGaN2", "semiconductor_face": "(000-1)", "contact": "ZrPt3", "contact_structure": "relaxed from COD 1522858", "contact_space_group": "Pm-3m", "spin": "none, so any magnetic order is left out", "terminating_element": null, "segregated_element": null, "method": "Periodic cells of alternating semiconductor and contact, each with two interfaces and its own orientation of the contact, which takes the strain. The learned potential PET-MAD chose each cell's endings and arrangement. Our DFT code then relaxed all but the semiconductor's middle in r²SCAN (PAW, 480 eV). A barrier joins r²SCAN's Fermi level to the bulk's HSE06 band edges through the electrostatic potential in that middle, with spin–orbit coupling in the valence edge. It is the named face's, and the interface energy is the mean of that face's and the opposite one's. The interface energy is against the bulk semiconductor and the strained contact, whose strain energy is the learned potential's, at the chemical potentials given, which are in the middle of any range that is left free, and against the pure element for any added atoms. That with no reservoir has each cell at the potentials that favour it least, of those that the two crystals allow with the difference between the two mixed elements held as given. A relaxation has settled once its forces are under 0.12 eV/Å and the next step promises under 0.03 eV, or once they are under 0.35 eV/Å and two steps have gained under 0.03 eV.", "check_against_measurements": {"summary": "This method failed its comparison with measurements on such contacts. Against published electron barriers of 13 contacts on GaN and AlN, it was 1.16 eV off (root mean square), though studies of n-type and p-type layers differ by more than that among themselves. Within one study, the difference between two contacts was 1.00 eV off, which is worse than the 0.42 eV of predicting none. AlGaN₂, BN, most compounds and interface energies are unchecked. That comparison came before the search was made to favour stoichiometric faces, and a rerun of most of its cases was still worse than predicting none. The calculated gaps of GaN and AlN are 3.15 and 5.61 eV, against a measured 3.43 (Liu et al., MRS Proceedings) and 6.02 (Physical Review B 82, 075208, 2010). So these values are this method's, and aren't known to be a real contact's.", "properties": {}}, "notes": ["across this face the ordered alloy is a stack of pure planes, and each face is tried with only three of its four endings, so which parent compound's layer the contact meets, and a surplus of up to a plane, needn't be a preference", "on this polar face the barrier is rough, as the potential's slope in the semiconductor's middle is followed in a straight line to the face", "every interface is clean and at 0 K; the search lets the outer 3 to 4 Å of each crystal mix, which for a reactive metal can take up most or all of the contact, as that may be only 11 Å thick", "the search is short and can miss the lowest arrangement, and the barriers have no image lowering or band bending", "the k-mesh is shifted to leave out the zone's centre, so states at a band's very edge aren't sampled; a negative barrier means that the Fermi level lies in the band, and its size is rough", "VASP supplied the band edges' small steps from the k-mesh to the true extrema, and the spin–orbit shift", "the two mixed elements' chemical potentials differ as the energies of formation of AlN and GaN do, or as nearly as the contact allows", "in choosing the cells, any more or less N than a stoichiometric face has was priced at whichever end of the semiconductor's range of chemical potentials favours it least", "AlGaN₂ is an ordered crystal, which stands for the alloy with equal parts", "the search could add or remove outer atoms, so the element that meets the contact needn't be the one that usually ends this face"], "caution": "Some of these results are doubtful; see the notes after them.", "electron_barrier_eV": 2.41, "hole_barrier_eV": 1.77, "hse06_band_gap_eV": 4.18, "interface_energy_J_per_m2": 1.72, "interface_energy_with_no_reservoir_J_per_m2": 2.7, "values_are": "means over the cells", "cells_without_a_result": 0, "barrier_standard_error_eV": 0.28, "barrier_standard_error_is": "from these cells' scatter", "chemical_potentials_against_the_elements_eV": {"Al": -2.6, "Ga": -0.65, "N": -0.65, "Zr": -2.22, "Pt": -0.74}, "cells": [{"contact_face": "(111)", "contact_strains_percent": [-4.2, -4.2], "area_angstrom2": 25.7, "formula": "Al14Ga12N27Pt17Zr7", "electron_barrier_eV": 2.69, "hole_barrier_eV": 1.49, "interface_energy_J_per_m2": 1.36, "rough_electron_barrier_at_the_opposite_face_eV": 1.07, "k_mesh": [6, 6, 1], "largest_force_eV_per_angstrom": 0.115, "relaxation_settled": true, "thickest_mixed_layer_angstrom": 0.0, "contact_atoms": 24, "contact_atoms_over_3.6_angstrom_from_the_semiconductors": 17, "structure_from_the_learned_potential": {"lattice_angstrom": [[4.718, 2.724, 0.0], [-4.718, 2.724, 0.0], [0.205, -1.694, 37.972]], "species": ["Zr", "Pt", "Pt", "Pt", "Pt", "Zr", "Pt", "Pt", "N", "Al", "Al", "Zr", "N", "N", "Ga", "Ga", "N", "N", "N", "Ga", "Al", "Al", "Al", "N", "N", "N", "Ga", "Ga", "Ga", "N", "N", "N", "Al", "Al", "Al", "N", "N", "N", "Ga", "Ga", "Ga", "N", "N", "N", "Al", "Al", "Al", "N", "N", "N", "Ga", "Ga", "Ga", "N", "N", "N", "Al", "Al", "Al", "N", "N", "N", "Pt", "Pt", "Zr", "Pt", "Pt", "Zr", "Pt", "Pt", "Pt", "Pt", "Zr", "Pt", "Pt", "Pt", "Zr"], "cartesian_positions_angstrom": [[0.671, 3.778, -15.478], [3.023, 2.423, -15.852], [0.662, 1.066, -15.85], [-1.695, 2.42, -15.773], [4.459, 2.646, -13.394], [2.144, 1.208, -13.543], [2.125, 3.962, -12.853], [-0.237, 2.59, -12.823], [1.672, 0.962, -10.018], [1.519, 2.778, -10.61], [-1.542, 2.657, -10.587], [-0.028, 5.425, -10.755], [-1.662, 0.923, -9.857], [-0.023, 3.547, -9.844], [3.134, 3.63, -7.897], [-0.003, 3.62, -7.89], [4.731, 2.731, -7.306], [-1.586, 2.725, -7.277], [1.571, 2.711, -7.274], [1.587, 0.917, -7.953], [-1.578, 2.725, -5.369], [0.006, 0.003, -5.381], [1.573, 2.718, -5.367], [-3.148, 3.63, -4.813], [-1.571, 0.905, -4.825], [-0.002, 3.633, -4.826], [-3.145, 3.632, -2.846], [-1.573, 0.908, -2.846], [0.0, 3.632, -2.846], [-1.573, 2.724, -2.178], [0.0, 0.0, -2.178], [1.573, 2.724, -2.178], [-1.573, 2.724, -0.286], [0.0, 0.0, -0.286], [1.573, 2.724, -0.286], [-3.145, 3.632, 0.286], [-1.573, 0.908, 0.286], [0.0, 3.632, 0.286], [-3.145, 3.632, 2.252], [-1.573, 0.908, 2.252], [0.0, 3.632, 2.252], [-1.573, 2.724, 2.919], [0.0, 0.0, 2.919], [1.573, 2.724, 2.919], [-1.571, 2.724, 4.815], [0.001, 0.001, 4.811], [1.574, 2.724, 4.814], [-3.147, 3.631, 5.39], [-1.571, 0.907, 5.389], [0.001, 3.634, 5.388], [3.15, 3.628, 7.35], [0.004, 3.639, 7.348], [1.567, 0.908, 7.35], [-1.571, 2.724, 8.002], [1.575, 2.725, 8.012], [4.716, 2.725, 8.034], [-1.564, 2.743, 9.88], [1.567, 2.723, 9.903], [0.001, -0.0, 9.942], [1.576, 0.918, 10.421], [0.006, 3.62, 10.431], [-1.58, 0.918, 10.501], [-3.101, 3.558, 12.534], [-0.005, 3.595, 12.565], [-1.825, 1.236, 12.561], [0.856, 4.852, 14.917], [-1.513, 3.486, 14.918], [0.838, 2.141, 14.834], [3.245, 3.425, 15.122], [0.079, 3.457, 17.328], [2.42, 2.086, 17.41], [0.096, 0.744, 17.414], [-2.286, 2.102, 17.371], [-3.07, 3.46, 19.813], [-0.698, 2.094, 19.799], [1.646, 3.448, 19.801], [-0.712, 4.82, 19.694]]}, "structure_relaxed_in_r2scan": {"lattice_angstrom": [[4.718, 2.724, 0.0], [-4.718, 2.724, 0.0], [0.396, -1.784, 37.863]], "species": ["Zr", "Pt", "Pt", "Pt", "Pt", "Zr", "Pt", "Pt", "N", "Al", "Al", "Zr", "N", "N", "Ga", "Ga", "N", "N", "N", "Ga", "Al", "Al", "Al", "N", "N", "N", "Ga", "Ga", "Ga", "N", "N", "N", "Al", "Al", "Al", "N", "N", "N", "Ga", "Ga", "Ga", "N", "N", "N", "Al", "Al", "Al", "N", "N", "N", "Ga", "Ga", "Ga", "N", "N", "N", "Al", "Al", "Al", "N", "N", "N", "Pt", "Pt", "Zr", "Pt", "Pt", "Zr", "Pt", "Pt", "Pt", "Pt", "Zr", "Pt", "Pt", "Pt", "Zr"], "cartesian_positions_angstrom": [[0.466, 3.841, -15.555], [2.816, 2.495, -15.717], [0.439, 1.131, -15.705], [-1.898, 2.477, -15.686], [4.331, 2.552, -13.293], [2.008, 1.155, -13.493], [1.99, 3.877, -12.874], [-0.392, 2.497, -12.892], [1.728, 0.97, -10.018], [1.574, 2.793, -10.627], [-1.487, 2.65, -10.617], [0.017, 5.415, -10.727], [-1.609, 0.928, -9.842], [0.027, 3.534, -9.838], [3.168, 3.635, -7.912], [0.033, 3.619, -7.909], [4.77, 2.734, -7.302], [-1.554, 2.731, -7.271], [1.606, 2.709, -7.268], [1.627, 0.922, -7.986], [-1.559, 2.727, -5.377], [0.027, 0.004, -5.391], [1.593, 2.718, -5.375], [-3.129, 3.631, -4.805], [-1.552, 0.907, -4.818], [0.018, 3.634, -4.818], [-3.145, 3.632, -2.846], [-1.573, 0.908, -2.846], [0.0, 3.632, -2.846], [-1.573, 2.724, -2.178], [0.0, 0.0, -2.178], [1.573, 2.724, -2.178], [-1.573, 2.724, -0.286], [0.0, 0.0, -0.286], [1.573, 2.724, -0.286], [-3.145, 3.632, 0.286], [-1.573, 0.908, 0.286], [0.0, 3.632, 0.286], [-3.145, 3.632, 2.252], [-1.573, 0.908, 2.252], [0.0, 3.632, 2.252], [-1.573, 2.724, 2.919], [0.0, 0.0, 2.919], [1.573, 2.724, 2.919], [-1.575, 2.731, 4.823], [-0.002, 0.006, 4.819], [1.57, 2.729, 4.822], [-3.15, 3.638, 5.384], [-1.574, 0.914, 5.378], [-0.002, 3.64, 5.383], [3.144, 3.641, 7.348], [-0.001, 3.65, 7.357], [1.561, 0.92, 7.359], [-1.577, 2.735, 7.989], [1.574, 2.74, 7.998], [4.706, 2.738, 8.021], [-1.575, 2.767, 9.883], [1.561, 2.743, 9.906], [-0.009, 0.024, 9.944], [1.564, 0.94, 10.402], [0.001, 3.641, 10.411], [-1.591, 0.944, 10.509], [-3.094, 3.583, 12.522], [0.0, 3.529, 12.53], [-1.858, 1.294, 12.585], [0.883, 4.782, 14.894], [-1.485, 3.411, 14.887], [0.86, 2.07, 14.862], [3.273, 3.336, 15.081], [0.074, 3.422, 17.34], [2.42, 2.054, 17.422], [0.086, 0.711, 17.424], [-2.29, 2.068, 17.282], [-3.078, 3.425, 19.81], [-0.708, 2.065, 19.798], [1.638, 3.422, 19.796], [-0.718, 4.784, 19.691]]}}, {"contact_face": "(110)", "contact_strains_percent": [4.3, -4.2], "area_angstrom2": 68.5, "formula": "Al38Ga33N72Pt39Zr16", "electron_barrier_eV": 2.13, "hole_barrier_eV": 2.05, "interface_energy_J_per_m2": 2.07, "rough_electron_barrier_at_the_opposite_face_eV": 1.37, "k_mesh": [6, 2, 1], "largest_force_eV_per_angstrom": 0.033, "relaxation_settled": true, "thickest_mixed_layer_angstrom": 2.0, "contact_atoms": 55, "contact_atoms_over_3.6_angstrom_from_the_semiconductors": 35, "structure_from_the_learned_potential": {"lattice_angstrom": [[4.718, 2.724, 0.0], [-6.291, 10.896, 0.0], [2.01, -3.471, 36.736]], "species": ["Pt", "Zr", "Zr", "Pt", "Zr", "Pt", "Pt", "Pt", "Pt", "Pt", "Pt", "Pt", "Ga", "Pt", "Pt", "Pt", "Zr", "Zr", "Zr", "Al", "N", "Al", "Al", "N", "Al", "Al", "N", "N", "N", "N", "N", "N", "Al", "Ga", "Ga", "Ga", "Ga", "Ga", "Ga", "N", "N", "N", "N", "N", "N", "N", "N", "Ga", "Ga", "Al", "Al", "Al", "Al", "Al", "Al", "Al", "Al", "N", "N", "N", "N", "N", "N", "N", "N", "Ga", "Ga", "Ga", "Ga", "Ga", "Ga", "Ga", "Ga", "N", "N", "N", "N", "N", "N", "N", "N", "Al", "Al", "Al", "Al", "Al", "Al", "Al", "Al", "N", "N", "N", "N", "N", "N", "N", "N", "Ga", "Ga", "Ga", "Ga", "Ga", "Ga", "Ga", "Ga", "N", "N", "N", "N", "N", "N", "N", "N", "Al", "Al", "Al", "Al", "Al", "Al", "Al", "Al", "N", "N", "N", "N", "N", "N", "N", "N", "Ga", "Ga", "Ga", "Ga", "Ga", "Ga", "Ga", "Ga", "N", "N", "N", "N", "N", "N", "N", "N", "Al", "Al", "Al", "Al", "Al", "Al", "Al", "Al", "N", "N", "N", "N", "N", "N", "N", "N", "Zr", "Pt", "Pt", "Zr", "Zr", "Zr", "Pt", "Pt", "Pt", "Pt", "Pt", "Pt", "Pt", "Zr", "Zr", "Pt", "Pt", "Pt", "Zr", "Pt", "Pt", "Pt", "Pt", "Pt", "Pt", "Pt", "Pt", "Pt", "Zr", "Zr", "Zr", "Pt", "Pt", "Pt", "Pt", "Pt", "Pt"], "cartesian_positions_angstrom": [[-1.839, 12.022, -15.492], [-0.004, 3.349, -15.362], [-4.177, 10.657, -15.277], [0.214, 8.415, -15.515], [-2.162, 7.076, -15.199], [2.313, 4.764, -15.297], [0.129, 5.982, -14.024], [2.263, 2.252, -13.876], [-2.12, 4.336, -13.778], [-4.478, 8.099, -13.87], [-2.246, 9.527, -12.657], [-0.466, 1.343, -13.469], [-2.03, 12.006, -12.984], [0.476, 3.806, -12.584], [-4.727, 10.755, -12.567], [-2.08, 6.725, -12.448], [0.214, 8.306, -12.903], [3.102, 5.425, -11.172], [-4.646, 8.252, -10.954], [-0.038, 5.445, -10.568], [1.532, 6.382, -10.035], [0.041, 0.01, -10.502], [1.55, 2.708, -10.568], [0.023, 9.033, -9.955], [-1.602, 8.175, -10.392], [-3.139, 10.864, -10.478], [3.149, 3.59, -10.042], [-0.043, 3.621, -9.933], [-1.612, 11.83, -9.906], [1.583, 0.934, -9.902], [-3.121, 9.098, -9.769], [-1.497, 6.364, -9.752], [1.678, 8.228, -10.304], [-0.018, 3.619, -7.957], [3.144, 3.639, -8.0], [-1.575, 11.803, -7.923], [1.578, 0.92, -7.917], [-3.161, 9.082, -7.836], [-1.539, 6.355, -7.808], [1.567, 8.151, -7.302], [1.577, 2.742, -7.316], [-4.737, 8.165, -7.259], [-3.149, 10.911, -7.261], [-1.579, 2.712, -7.316], [4.709, 2.734, -7.312], [-1.564, 8.184, -7.245], [0.034, 5.424, -7.275], [-0.003, 9.092, -7.907], [1.579, 6.329, -7.975], [-0.007, 10.896, -5.354], [-3.149, 10.908, -5.361], [1.572, 8.159, -5.376], [-1.567, 8.176, -5.347], [3.147, 5.442, -5.392], [0.018, 5.434, -5.369], [-0.007, 0.007, -5.39], [1.576, 2.73, -5.394], [-1.575, 11.812, -4.815], [-4.727, 11.81, -4.826], [0.008, 9.078, -4.81], [-3.147, 9.083, -4.815], [1.579, 6.351, -4.819], [-1.569, 6.347, -4.829], [3.142, 3.632, -4.826], [-0.001, 3.622, -4.825], [-1.573, 11.804, -2.846], [-4.718, 11.804, -2.846], [0.0, 9.08, -2.846], [-3.145, 9.08, -2.846], [1.573, 6.356, -2.846], [-1.573, 6.356, -2.846], [3.145, 3.632, -2.846], [0.0, 3.632, -2.846], [0.0, 10.896, -2.178], [-3.145, 10.896, -2.178], [1.573, 8.172, -2.178], [-1.573, 8.172, -2.178], [3.145, 5.448, -2.178], [0.0, 5.448, -2.178], [0.0, 0.0, -2.178], [1.573, 2.724, -2.178], [0.0, 10.896, -0.286], [-3.145, 10.896, -0.286], [1.573, 8.172, -0.286], [-1.573, 8.172, -0.286], [3.145, 5.448, -0.286], [0.0, 5.448, -0.286], [0.0, 0.0, -0.286], [1.573, 2.724, -0.286], [-1.573, 11.804, 0.286], [-4.718, 11.804, 0.286], [0.0, 9.08, 0.286], [-3.145, 9.08, 0.286], [1.573, 6.356, 0.286], [-1.573, 6.356, 0.286], [3.145, 3.632, 0.286], [0.0, 3.632, 0.286], [-1.573, 11.804, 2.252], [-4.718, 11.804, 2.252], [0.0, 9.08, 2.252], [-3.145, 9.08, 2.252], [1.573, 6.356, 2.252], [-1.573, 6.356, 2.252], [3.145, 3.632, 2.252], [0.0, 3.632, 2.252], [0.0, 10.896, 2.919], [-3.145, 10.896, 2.919], [1.573, 8.172, 2.919], [-1.573, 8.172, 2.919], [3.145, 5.448, 2.919], [0.0, 5.448, 2.919], [0.0, 0.0, 2.919], [1.573, 2.724, 2.919], [0.002, 10.897, 4.806], [-3.15, 10.896, 4.815], [1.578, 8.171, 4.805], [-1.574, 8.169, 4.815], [3.149, 5.45, 4.812], [0.0, 5.45, 4.808], [0.002, 0.004, 4.805], [1.576, 2.723, 4.808], [-1.572, 11.809, 5.382], [-4.725, 11.806, 5.403], [0.006, 9.078, 5.381], [-3.149, 9.078, 5.393], [1.573, 6.357, 5.388], [-1.574, 6.349, 5.401], [3.147, 3.631, 5.39], [0.007, 3.635, 5.386], [-1.581, 11.819, 7.328], [0.009, 9.067, 7.326], [1.569, 6.358, 7.34], [3.145, 3.628, 7.342], [0.029, 3.649, 7.337], [-3.153, 9.078, 7.355], [1.558, 0.918, 7.37], [-1.571, 6.338, 7.367], [-1.554, 2.736, 7.976], [-3.139, 10.908, 7.984], [-1.561, 8.173, 7.98], [-0.032, 10.879, 8.011], [1.583, 2.737, 8.041], [0.016, 5.452, 8.04], [4.696, 2.723, 8.061], [1.561, 8.154, 8.056], [-1.467, 2.784, 9.822], [-3.154, 10.914, 9.859], [-1.562, 8.156, 9.853], [-0.055, 10.864, 9.88], [1.579, 2.755, 9.951], [1.597, 8.112, 9.958], [4.677, 2.774, 9.965], [0.029, 5.439, 9.95], [-3.167, 9.067, 10.283], [1.582, 0.904, 10.351], [-1.572, 6.367, 10.346], [0.041, 3.657, 10.504], [-1.601, 11.813, 10.616], [-0.005, 9.049, 10.609], [3.103, 3.735, 10.61], [1.64, 6.272, 10.61], [-3.234, 9.019, 12.356], [-4.648, 11.507, 12.422], [-1.798, 6.564, 12.417], [2.194, 4.903, 12.294], [0.186, 8.538, 12.763], [-1.936, 12.222, 12.779], [-0.14, 3.528, 12.93], [-2.328, 4.651, 14.215], [-0.274, 1.079, 14.23], [0.09, 6.024, 14.22], [2.127, 2.488, 14.248], [-1.982, 9.743, 14.439], [-4.503, 8.287, 14.439], [-2.162, 7.142, 15.521], [-4.326, 10.889, 15.51], [2.264, 4.928, 15.603], [0.214, 8.48, 15.687], [-1.968, 12.259, 15.734], [-0.094, 3.556, 15.71], [2.129, 2.422, 17.117], [0.027, 6.055, 17.099], [-2.071, 9.693, 17.167], [-0.221, 1.068, 17.128], [-2.319, 4.698, 17.107], [-4.407, 8.335, 17.162], [-0.109, 3.58, 18.591], [-2.189, 7.19, 18.534], [-4.291, 10.819, 18.508], [2.266, 4.916, 18.401], [0.159, 8.562, 18.494], [-1.933, 12.189, 18.632], [-0.223, 1.089, 19.983], [-2.336, 4.71, 19.96], [-4.401, 8.319, 20.013], [2.127, 2.438, 19.926], [0.011, 6.054, 19.992], [-2.053, 9.677, 19.995]]}, "structure_relaxed_in_r2scan": {"lattice_angstrom": [[4.718, 2.724, 0.0], [-6.291, 10.896, 0.0], [2.03, -3.439, 36.718]], "species": ["Pt", "Zr", "Zr", "Pt", "Zr", "Pt", "Pt", "Pt", "Pt", "Pt", "Pt", "Pt", "Ga", "Pt", "Pt", "Pt", "Zr", "Zr", "Zr", "Al", "N", "Al", "Al", "N", "Al", "Al", "N", "N", "N", "N", "N", "N", "Al", "Ga", "Ga", "Ga", "Ga", "Ga", "Ga", "N", "N", "N", "N", "N", "N", "N", "N", "Ga", "Ga", "Al", "Al", "Al", "Al", "Al", "Al", "Al", "Al", "N", "N", "N", "N", "N", "N", "N", "N", "Ga", "Ga", "Ga", "Ga", "Ga", "Ga", "Ga", "Ga", "N", "N", "N", "N", "N", "N", "N", "N", "Al", "Al", "Al", "Al", "Al", "Al", "Al", "Al", "N", "N", "N", "N", "N", "N", "N", "N", "Ga", "Ga", "Ga", "Ga", "Ga", "Ga", "Ga", "Ga", "N", "N", "N", "N", "N", "N", "N", "N", "Al", "Al", "Al", "Al", "Al", "Al", "Al", "Al", "N", "N", "N", "N", "N", "N", "N", "N", "Ga", "Ga", "Ga", "Ga", "Ga", "Ga", "Ga", "Ga", "N", "N", "N", "N", "N", "N", "N", "N", "Al", "Al", "Al", "Al", "Al", "Al", "Al", "Al", "N", "N", "N", "N", "N", "N", "N", "N", "Zr", "Pt", "Pt", "Zr", "Zr", "Zr", "Pt", "Pt", "Pt", "Pt", "Pt", "Pt", "Pt", "Zr", "Zr", "Pt", "Pt", "Pt", "Zr", "Pt", "Pt", "Pt", "Pt", "Pt", "Pt", "Pt", "Pt", "Pt", "Zr", "Zr", "Zr", "Pt", "Pt", "Pt", "Pt", "Pt", "Pt"], "cartesian_positions_angstrom": [[-1.832, 12.014, -15.492], [-0.031, 3.327, -15.363], [-4.171, 10.663, -15.307], [0.215, 8.371, -15.535], [-2.156, 7.011, -15.272], [2.293, 4.744, -15.317], [0.109, 5.931, -14.014], [2.228, 2.234, -13.912], [-2.167, 4.357, -13.838], [-4.485, 8.09, -13.916], [-2.244, 9.572, -12.625], [-0.501, 1.336, -13.48], [-2.058, 12.018, -13.005], [0.483, 3.785, -12.575], [-4.779, 10.753, -12.572], [-2.125, 6.767, -12.507], [0.173, 8.298, -12.966], [3.113, 5.407, -11.207], [-4.65, 8.258, -10.976], [-0.015, 5.44, -10.55], [1.549, 6.386, -10.016], [0.056, 0.002, -10.502], [1.55, 2.728, -10.55], [0.008, 9.034, -9.922], [-1.606, 8.18, -10.416], [-3.144, 10.858, -10.482], [3.164, 3.597, -10.023], [-0.038, 3.626, -9.902], [-1.618, 11.826, -9.895], [1.591, 0.949, -9.883], [-3.135, 9.091, -9.763], [-1.505, 6.354, -9.782], [1.656, 8.237, -10.383], [-0.016, 3.626, -7.959], [3.147, 3.646, -8.015], [-1.576, 11.8, -7.938], [1.58, 0.925, -7.925], [-3.164, 9.077, -7.848], [-1.543, 6.352, -7.854], [1.568, 8.154, -7.294], [1.582, 2.747, -7.302], [-4.74, 8.161, -7.25], [-3.149, 10.908, -7.253], [-1.58, 2.716, -7.304], [4.71, 2.734, -7.304], [-1.566, 8.178, -7.244], [0.036, 5.436, -7.271], [-0.006, 9.086, -7.933], [1.584, 6.339, -8.005], [-0.009, 10.893, -5.361], [-3.149, 10.906, -5.366], [1.572, 8.16, -5.386], [-1.568, 8.173, -5.358], [3.144, 5.444, -5.398], [0.016, 5.44, -5.379], [-0.006, 0.008, -5.396], [1.576, 2.734, -5.397], [-1.575, 11.813, -4.806], [-4.725, 11.812, -4.816], [0.007, 9.076, -4.802], [-3.147, 9.082, -4.806], [1.579, 6.353, -4.808], [-1.569, 6.348, -4.817], [3.144, 3.634, -4.815], [-0.001, 3.627, -4.817], [-1.573, 11.804, -2.846], [-4.718, 11.804, -2.846], [0.0, 9.08, -2.846], [-3.145, 9.08, -2.846], [1.573, 6.356, -2.846], [-1.573, 6.356, -2.846], [3.145, 3.632, -2.846], [0.0, 3.632, -2.846], [0.0, 10.896, -2.178], [-3.145, 10.896, -2.178], [1.573, 8.172, -2.178], [-1.573, 8.172, -2.178], [3.145, 5.448, -2.178], [0.0, 5.448, -2.178], [0.0, 0.0, -2.178], [1.573, 2.724, -2.178], [0.0, 10.896, -0.286], [-3.145, 10.896, -0.286], [1.573, 8.172, -0.286], [-1.573, 8.172, -0.286], [3.145, 5.448, -0.286], [0.0, 5.448, -0.286], [0.0, 0.0, -0.286], [1.573, 2.724, -0.286], [-1.573, 11.804, 0.286], [-4.718, 11.804, 0.286], [0.0, 9.08, 0.286], [-3.145, 9.08, 0.286], [1.573, 6.356, 0.286], [-1.573, 6.356, 0.286], [3.145, 3.632, 0.286], [0.0, 3.632, 0.286], [-1.573, 11.804, 2.252], [-4.718, 11.804, 2.252], [0.0, 9.08, 2.252], [-3.145, 9.08, 2.252], [1.573, 6.356, 2.252], [-1.573, 6.356, 2.252], [3.145, 3.632, 2.252], [0.0, 3.632, 2.252], [0.0, 10.896, 2.919], [-3.145, 10.896, 2.919], [1.573, 8.172, 2.919], [-1.573, 8.172, 2.919], [3.145, 5.448, 2.919], [0.0, 5.448, 2.919], [0.0, 0.0, 2.919], [1.573, 2.724, 2.919], [0.0, 10.896, 4.811], [-3.152, 10.895, 4.821], [1.575, 8.17, 4.811], [-1.576, 8.167, 4.821], [3.147, 5.449, 4.818], [-0.002, 5.448, 4.815], [-0.0, 0.003, 4.811], [1.571, 2.722, 4.815], [-1.572, 11.808, 5.375], [-4.726, 11.805, 5.396], [0.004, 9.078, 5.375], [-3.15, 9.077, 5.387], [1.571, 6.356, 5.38], [-1.576, 6.349, 5.395], [3.145, 3.63, 5.381], [0.004, 3.634, 5.385], [-1.579, 11.816, 7.33], [0.008, 9.068, 7.33], [1.564, 6.353, 7.342], [3.139, 3.625, 7.342], [0.022, 3.644, 7.353], [-3.154, 9.075, 7.358], [1.556, 0.915, 7.373], [-1.574, 6.338, 7.372], [-1.564, 2.729, 7.965], [-3.138, 10.903, 7.969], [-1.563, 8.174, 7.968], [-0.028, 10.879, 8.004], [1.582, 2.729, 8.027], [0.009, 5.452, 8.027], [4.694, 2.722, 8.041], [1.559, 8.151, 8.04], [-1.489, 2.773, 9.83], [-3.152, 10.92, 9.852], [-1.556, 8.154, 9.849], [-0.059, 10.862, 9.89], [1.572, 2.758, 9.956], [1.595, 8.106, 9.954], [4.672, 2.775, 9.957], [0.03, 5.429, 9.955], [-3.161, 9.07, 10.291], [1.584, 0.895, 10.344], [-1.578, 6.372, 10.343], [0.025, 3.646, 10.458], [-1.604, 11.816, 10.588], [-0.005, 9.044, 10.585], [3.099, 3.73, 10.592], [1.634, 6.268, 10.592], [-3.206, 9.044, 12.346], [-4.655, 11.545, 12.404], [-1.769, 6.532, 12.403], [2.22, 4.908, 12.354], [0.224, 8.538, 12.748], [-1.924, 12.258, 12.76], [-0.101, 3.558, 12.956], [-2.329, 4.679, 14.246], [-0.252, 1.072, 14.25], [0.091, 6.062, 14.248], [2.16, 2.478, 14.264], [-1.968, 9.752, 14.418], [-4.484, 8.298, 14.398], [-2.153, 7.164, 15.543], [-4.304, 10.887, 15.531], [2.282, 4.939, 15.61], [0.216, 8.513, 15.684], [-1.944, 12.251, 15.716], [-0.078, 3.57, 15.654], [2.143, 2.435, 17.112], [0.041, 6.066, 17.097], [-2.055, 9.704, 17.15], [-0.203, 1.076, 17.118], [-2.306, 4.715, 17.119], [-4.395, 8.35, 17.126], [-0.088, 3.582, 18.567], [-2.176, 7.202, 18.532], [-4.28, 10.832, 18.501], [2.278, 4.93, 18.393], [0.173, 8.576, 18.478], [-1.914, 12.197, 18.592], [-0.215, 1.093, 19.94], [-2.319, 4.721, 19.952], [-4.389, 8.337, 19.966], [2.145, 2.426, 19.906], [0.027, 6.072, 19.956], [-2.045, 9.705, 19.97]]}}], "notes_on_the_results": {"notes": ["in 1 of its 2 cells the two crystals have mixed, so the interface isn't abrupt: the barrier there is that of the mixed layer found, and not of the contact's own crystal and face, and the interface energy includes the heat of that reaction, as far as this thin cell and short search let it go", "the search could add or remove atoms at the chemical potentials given, as if from a reservoir, and the interface energy includes what that gained; had the two crystals been their only source, with pure elements left over or the alloy's proportions shifted, the same cells would give 2.70 J/m², or less if those elements reacted in turn"]}, "run_times": ["structure search with the learned potential PET-MAD, 2 runs (77 to 198 atoms): 454 to 1,014 s each on 16 vCPUs (AMD EPYC).", "r²SCAN relaxation in our DFT code, 2 runs (77 to 198 atoms): 212 to 726 s each on 16 vCPUs (Intel Xeon).", "r²SCAN single point in our DFT code (77 atoms): 288 s on 16 vCPUs (Intel Xeon).", "r²SCAN single point in our DFT code (198 atoms): 361 s on 16 vCPUs (Intel Xeon)."]}